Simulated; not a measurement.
{"formula": "Cu3NbS4", "space_group": "P-43m", "property": "a U for most anions' p and metals' d shells, and the gap", "method": {"name": "ACBN0, starting from the crystal as relaxed in r²SCAN", "program": "Octopus 16.4; Quantum ESPRESSO 7.5", "run_in": "PBEsol+U by ACBN0", "as_run": ["Octopus calculated a U, less its J, for each shell below, from its own orbitals and occupations by ACBN0, self-consistently in PBEsol, without spin or spin–orbit coupling and with no atom moved."], "by_quantity": ["band gap: PBEsol with ACBN0's U's"], "in_general": "ACBN0 gives most anions' p shells and most metals' filled or filling d shells a U, from their Hartree–Fock energy, self-consistently in PBEsol without spin–orbit coupling. Its orbitals aren't orthogonalised, which can change gaps by 1 eV. A magnet starts from its ground state's order, and its orbitals' states aren't searched. On 67 crystals, four magnetic, our tests missed measured gaps by 0.5 eV on average, and by up to 2.4. Octopus calculates the U's and the bands, and Quantum ESPRESSO checks the gap with the same U's. Our own scripts read the gaps from them."}, "notes": ["Octopus calculated a U, less its J, for each shell below, from its own orbitals and occupations by ACBN0, self-consistently in PBEsol, without spin or spin–orbit coupling and with no atom moved.", "Hubbard U: Cu 3d 8.70, Nb 4d 0.32 and S 3p 1.64 eV. No other shell gets one. A state counts towards a U by its share on that shell, so the U is smaller, often by half, where the shell's band mixes with another.", "The band edges were sought on the k-mesh, and at the ground state's own edges and nearest valleys."], "values": {"band_gap_by_ACBN0_in_eV": 2.07, "mean_U_of_the_most_electronegative_anion's_p_shell_by_ACBN0_in_eV": 1.6}, "structure": {"cell": {"a": 5.485}, "sites": [["Cu", "3c", 0, 0.5, 0.5], ["Nb", "1b", 0.5, 0.5, 0.5], ["S", "4e", 0.2568, 0.2568, 0.2568]], "relaxed_in": "r²SCAN", "starting_structure": "a measured one from the Crystallography Open Database"}, "notes_on_the_results": {"notes": ["Band gap: those U's give 2.07 eV (Quantum ESPRESSO, which checks it, gives 2.09 eV). It is indirect, and the least direct one is 2.55 eV. In plain PBEsol, on the same structure, the gap is 1.63 eV."]}, "run_times": {"this_calculation": ["Octopus, PBEsol ACBN0 self-consistent DFT+U ground state with a second run without U (8 atoms, 4×4×4 k-mesh, 32×32×32 real-space grid): 14 min on 16 vCPUs (AMD EPYC)."]}}